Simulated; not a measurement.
{"formula": "FeIrPd", "space_group": "P4/nmm", "property": "magnetic ground state among collinear orders", "method": {"name": "r²SCAN", "program": "dft", "known_error": "On metals of V to Ni other than oxides and halides in our tests, it told rightly whether a magnet has a net moment or is an antiferromagnet in 82 of 96, made strong magnets' net moments 14% too large on average, and gave moments to 13 of 22 that have no magnetic order. Its competing phases and elements may have used any of our builds. Put on one zero, their energies agreed within 0.13 meV per atom in nine of ten, but about one magnetic run in fifty ended in another state."}, "notes": ["The moments are spins alone, and a site's is that within a sphere whose radius is about 0.4 of its atom's shortest bond.", "The values with spin–orbit coupling rest on a further run, with no atom moved and the spins started along c. All the others leave it out.", "r²SCAN puts the magnetic metals Cr, Fe and Co too low in energy beside many of their compounds, so one that has been made can seem unstable, most of all where that element is among its competing phases.", "Plain r²SCAN's moments in the antiferromagnetic metals that we tested were about right where the measured ones are large, but 1 to 2 μB too high where those are about 2 μB or less. Plain r²SCAN also gives moments, small or large, to many metals that have no magnetic order."], "caution": "Some of these results are doubtful; see the notes after them.", "values": {"magnetic_order": "antiferromagnetic", "kind_of_order_is_decided_in_this_method": true, "net_moment_μB_per_formula_unit": 0.0, "site_moments_μB": {"Fe": [3.26, -3.26], "Ir": [0.09, -0.09]}, "with_spin_orbit": {"sizes_of_spin_moments_μB": {"Fe": 3.24}}, "without_it_on_the_same_k_points": {"sizes_of_spin_moments_μB": {"Fe": 3.25}}, "list_of_orders": [{"order": "parallel spins", "energy_meV_per_magnetic_atom": 0}, {"order": "spins opposed in none of the Fe–Fe pairs at 2.73 Å, all at 5.85 Å and none at 6.01 Å", "energy_meV_per_magnetic_atom": 5.2}, {"order": "spins opposed in none of the Fe–Fe pairs at 2.73 Å, none at 5.85 Å and all at 6.01 Å", "energy_meV_per_magnetic_atom": 7.1}, {"order": "the ground state's order (spins opposed in all of the Fe–Fe pairs at 2.73 Å, half at 5.85 Å and half at 6.01 Å)", "energy_meV_per_magnetic_atom": 9.9}]}, "structure": {"origin_choice": 2, "cell": {"a": 2.757, "c": 10.949}, "sites": [["Fe", "2c", 0.25, 0.25, 0.2444], ["Ir", "2c", 0.25, 0.25, 0.9115], ["Pd", "2c", 0.25, 0.25, 0.5934]], "relaxed_in": "r²SCAN", "starting_structure": "a calculated one from the Alexandria database"}, "ground_state": {"method": "r²SCAN", "program": "dft", "energy_above_hull_meV_per_atom": 61}, "notes_on_the_results": {"notes": ["By their coarse meshes of k-points, the list's energies can be several meV off.", "Spins are opposed in all of the Fe–Fe pairs at 2.76 Å and in none at 3.90 Å. The spins form alternating (110) layers, 1.9 Å apart.", "This is the lowest state found from ten collinear starts. The list's distances and energies, per Fe, are from rougher runs with fewer k-points, on the structure relaxed from parallel spins. With the two compared states relaxed and with the full k-points, this state lies 25 meV per Fe below parallel spins. The list leaves out further states, from +17.5 up.", "This order ends lower than in the list, after a relaxation that strains the crystal by up to 2.4% and shifts atoms by up to 0.05 Å."]}}